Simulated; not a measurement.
{"formula": "Rh2TeO6", "space_group": "P4_2/mnm", "property": "shifts of the vibrations at Γ with pressure", "method": {"name": "harmonic modes at Γ, from force constants by perturbation theory in r²SCAN, in cells with 1% less and more volume, with the shape and atoms relaxed", "program": "The DFT code, with our own scripts for the modes and their slopes", "known_error": "In our tests on 14 insulators without moments, half of 62 measured slopes, all under 10 cm⁻¹ per GPa, were met within 0.4, and nine in ten within 1.1."}, "notes": ["A Grüneisen parameter is −d ln ν/d ln V, and a slope is that times the frequency over the bulk modulus, both at zero pressure and 0 K.", "A line whose frequency is imaginary or zero is given no shift.", "In our tests, two codes' Grüneisen parameters differed by up to 0.15 for lines above 170 cm⁻¹, and mostly by up to 0.4 for those from 90 to 150, and none under 90 was compared. For a line near 90 cm⁻¹ that pressure softens fast, they were −5.9 and −4.4.", "Polar modes are taken at their transverse frequencies.", "A negative frequency is an imaginary one.", "The k-points can move a metal's low modes far: in our tests a denser mesh raised one by half in one metal, and made a large imaginary one real in another.", "The values leave out spin–orbit coupling.", "The remaining notes are on the crystal's structure and ground state.", "The ground state's two gaps alone don't show whether spin–orbit coupling has inverted the bands."], "caution": "Some of these results are doubtful; see the notes after them.", "values": {"highest_mode_slope_cm-1_per_GPa": null, "highest_mode_gruneisen_parameter": null, "least_gruneisen_parameter_of_modes_from_50_cm-1": null, "modes": [{"frequency_cm-1": -130, "symmetry": "B1g", "allowed_in": "Raman", "gruneisen_parameter": null, "slope_cm-1_per_GPa": null, "kinetic_energy_and_motion": "O 100%"}, {"frequency_cm-1": 127, "symmetry": "A2g", "allowed_in": "neither Raman nor infrared", "gruneisen_parameter": null, "slope_cm-1_per_GPa": null, "kinetic_energy_and_motion": "O 100%"}, {"frequency_cm-1": 129, "symmetry": "Eu", "allowed_in": "infrared", "gruneisen_parameter": null, "slope_cm-1_per_GPa": null, "kinetic_energy_and_motion": "Te 47%, O 35%, Rh 18%"}, {"frequency_cm-1": 166, "symmetry": "Eu", "allowed_in": "infrared", "gruneisen_parameter": null, "slope_cm-1_per_GPa": null, "kinetic_energy_and_motion": "O 68%, Te 27%"}, {"frequency_cm-1": 168, "symmetry": "Eg", "allowed_in": "Raman", "gruneisen_parameter": null, "slope_cm-1_per_GPa": null, "kinetic_energy_and_motion": "Rh 86%"}, {"frequency_cm-1": 169, "symmetry": "A1u", "allowed_in": "neither Raman nor infrared", "gruneisen_parameter": null, "slope_cm-1_per_GPa": null, "kinetic_energy_and_motion": "O 100%"}, {"frequency_cm-1": 204, "symmetry": "B1u", "allowed_in": "neither Raman nor infrared", "gruneisen_parameter": null, "slope_cm-1_per_GPa": null, "kinetic_energy_and_motion": "Rh 56%, Te 38%"}, {"frequency_cm-1": 214, "symmetry": "Eg", "allowed_in": "Raman", "gruneisen_parameter": null, "slope_cm-1_per_GPa": null, "kinetic_energy_and_motion": "O 89%"}, {"frequency_cm-1": 222, "symmetry": "Eu", "allowed_in": "infrared", "gruneisen_parameter": null, "slope_cm-1_per_GPa": null, "kinetic_energy_and_motion": "O 81%, Rh 17%"}, {"frequency_cm-1": 236, "symmetry": "B2u", "allowed_in": "neither Raman nor infrared", "gruneisen_parameter": null, "slope_cm-1_per_GPa": null, "kinetic_energy_and_motion": "O 100%"}, {"frequency_cm-1": 266, "symmetry": "Eu", "allowed_in": "infrared", "gruneisen_parameter": null, "slope_cm-1_per_GPa": null, "kinetic_energy_and_motion": "Te 58%, Rh 31%"}, {"frequency_cm-1": 276, "symmetry": "Eg", "allowed_in": "Raman", "gruneisen_parameter": null, "slope_cm-1_per_GPa": null, "kinetic_energy_and_motion": "Rh 91%"}, {"frequency_cm-1": 276, "symmetry": "B1u", "allowed_in": "neither Raman nor infrared", "gruneisen_parameter": null, "slope_cm-1_per_GPa": null, "kinetic_energy_and_motion": "Te 50%, Rh 34%, O 16%"}, {"frequency_cm-1": 276, "symmetry": "B2g", "allowed_in": "Raman", "gruneisen_parameter": null, "slope_cm-1_per_GPa": null, "kinetic_energy_and_motion": "Rh 81%, O 19%"}, {"frequency_cm-1": 295, "symmetry": "A2g", "allowed_in": "neither Raman nor infrared", "gruneisen_parameter": null, "slope_cm-1_per_GPa": null, "kinetic_energy_and_motion": "O 100%"}, {"frequency_cm-1": 300, "symmetry": "B1g", "allowed_in": "Raman", "gruneisen_parameter": null, "slope_cm-1_per_GPa": null, "kinetic_energy_and_motion": "O 100%"}, {"frequency_cm-1": 313, "symmetry": "Eu", "allowed_in": "infrared", "gruneisen_parameter": null, "slope_cm-1_per_GPa": null, "kinetic_energy_and_motion": "Rh 67%, Te 25%"}, {"frequency_cm-1": 316, "symmetry": "A1g", "allowed_in": "Raman", "gruneisen_parameter": null, "slope_cm-1_per_GPa": null, "kinetic_energy_and_motion": "Rh 100%"}, {"frequency_cm-1": 319, "symmetry": "A2u", "allowed_in": "infrared", "gruneisen_parameter": null, "slope_cm-1_per_GPa": null, "kinetic_energy_and_motion": "Te 64%, Rh 32%"}, {"frequency_cm-1": 526, "symmetry": "Eu", "allowed_in": "infrared", "gruneisen_parameter": null, "slope_cm-1_per_GPa": null, "kinetic_energy_and_motion": "O 92%; stretches Te–O"}, {"frequency_cm-1": 536, "symmetry": "Eg", "allowed_in": "Raman", "gruneisen_parameter": null, "slope_cm-1_per_GPa": null, "kinetic_energy_and_motion": "O 95%; stretches Rh–O"}, {"frequency_cm-1": 556, "symmetry": "A1g", "allowed_in": "Raman", "gruneisen_parameter": null, "slope_cm-1_per_GPa": null, "kinetic_energy_and_motion": "O 100%; stretches Te–O and Rh–O"}, {"frequency_cm-1": 561, "symmetry": "B1u", "allowed_in": "neither Raman nor infrared", "gruneisen_parameter": null, "slope_cm-1_per_GPa": null, "kinetic_energy_and_motion": "O 94%; stretches Rh–O and Te–O"}, {"frequency_cm-1": 576, "symmetry": "A2u", "allowed_in": "infrared", "gruneisen_parameter": null, "slope_cm-1_per_GPa": null, "kinetic_energy_and_motion": "O 82%; stretches Rh–O and Te–O"}, {"frequency_cm-1": 580, "symmetry": "B2g", "allowed_in": "Raman", "gruneisen_parameter": null, "slope_cm-1_per_GPa": null, "kinetic_energy_and_motion": "O 82%, Rh 18%; stretches Rh–O and Te–O"}, {"frequency_cm-1": 580, "symmetry": "Eg", "allowed_in": "Raman", "gruneisen_parameter": null, "slope_cm-1_per_GPa": null, "kinetic_energy_and_motion": "O 97%; stretches Rh–O"}, {"frequency_cm-1": 626, "symmetry": "Eu", "allowed_in": "infrared", "gruneisen_parameter": null, "slope_cm-1_per_GPa": null, "kinetic_energy_and_motion": "O 95%; stretches Rh–O"}, {"frequency_cm-1": 630, "symmetry": "Eg", "allowed_in": "Raman", "gruneisen_parameter": null, "slope_cm-1_per_GPa": null, "kinetic_energy_and_motion": "O 96%; stretches Rh–O"}, {"frequency_cm-1": 631, "symmetry": "A2u", "allowed_in": "infrared", "gruneisen_parameter": null, "slope_cm-1_per_GPa": null, "kinetic_energy_and_motion": "O 94%; stretches Rh–O"}, {"frequency_cm-1": 635, "symmetry": "A1g", "allowed_in": "Raman", "gruneisen_parameter": null, "slope_cm-1_per_GPa": null, "kinetic_energy_and_motion": "O 100%; stretches Te–O and Rh–O"}, {"frequency_cm-1": 646, "symmetry": "Eu", "allowed_in": "infrared", "gruneisen_parameter": null, "slope_cm-1_per_GPa": null, "kinetic_energy_and_motion": "O 88%; stretches Rh–O and Te–O"}, {"frequency_cm-1": 657, "symmetry": "B1u", "allowed_in": "neither Raman nor infrared", "gruneisen_parameter": null, "slope_cm-1_per_GPa": null, "kinetic_energy_and_motion": "O 85%; stretches Rh–O"}, {"frequency_cm-1": 674, "symmetry": "B2g", "allowed_in": "Raman", "gruneisen_parameter": null, "slope_cm-1_per_GPa": null, "kinetic_energy_and_motion": "O 100%; stretches Te–O and Rh–O"}, {"frequency_cm-1": 761, "symmetry": "A1g", "allowed_in": "Raman", "gruneisen_parameter": null, "slope_cm-1_per_GPa": null, "kinetic_energy_and_motion": "O 100%; stretches Rh–O"}, {"frequency_cm-1": 769, "symmetry": "A2u", "allowed_in": "infrared", "gruneisen_parameter": null, "slope_cm-1_per_GPa": null, "kinetic_energy_and_motion": "O 98%; stretches Rh–O"}, {"frequency_cm-1": 770, "symmetry": "B2g", "allowed_in": "Raman", "gruneisen_parameter": null, "slope_cm-1_per_GPa": null, "kinetic_energy_and_motion": "O 99%; stretches Rh–O"}, {"frequency_cm-1": 774, "symmetry": "B1u", "allowed_in": "neither Raman nor infrared", "gruneisen_parameter": null, "slope_cm-1_per_GPa": null, "kinetic_energy_and_motion": "O 99%; stretches Rh–O"}], "bulk_modulus_GPa": 230, "percent_change_of_axes_for_1_percent_of_volume": {"a": 0.39, "c": 0.21}}, "structure": {"cell": {"a": 4.585, "c": 9.327}, "sites": [["Rh", "4e", 0, 0, 0.3331], ["Te", "2a", 0, 0, 0], ["O", "4f", 0.3017, 0.3017, 0], ["O", "8j", 0.3094, 0.3094, 0.3373]], "relaxed_in": "r²SCAN", "starting_structure": "a calculated one from the Materials Project"}, "ground_state": {"method": "r²SCAN", "program": "dft", "energy_above_hull_meV_per_atom": 4, "magnetic_order": "none"}, "notes_on_the_results": {"notes": ["An imaginary frequency means that in r²SCAN the crystal would distort along that vibration. Moving the atoms along the vibration at 130i cm⁻¹ would lower the space group to Pnnm.", "No shift counts as a value, since the structure is unstable as calculated.", "Its harmonic spectrum, by frozen waves, has a mode of 124i cm⁻¹ at Γ, so the crystal may distort at 0 K, and all of this is for the undistorted structure.", "The remaining notes are on the crystal's structure and ground state.", "In r²SCAN, a gap as narrow as this crystal's is often half the real one, or less."]}, "run_times": {"this_property": ["r²SCAN relaxation in a fixed cell, 5 runs (18 atoms, 192 k-points): from 6 s (2 steps) to 14 s (5 steps) on 16 vCPUs (AMD EPYC), summing to 52 s.", "r²SCAN DFPT Γ-point phonons with their ground state, 3 runs (18 atoms, 486 k-points): 33 to 39 min each on 16 vCPUs (Intel Xeon), summing to 1.8 h.", "Together these used 28 vCPU-hours."]}}